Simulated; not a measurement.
{"formula": "Fe3Al2Si", "space_group": "P6_3/mmc", "property": "Bader charges", "method": {"name": "r²SCAN, with Bader's analysis of the density", "program": "our DFT code", "known_error": "In our tests on over 100 crystals, our DFT code's and VASP's mean charges of an element differed by 0.01 e in the median, and by about 0.3 e at most, in perchlorates, where our DFT code's match a calculation with all the electrons."}, "notes": ["A Bader charge is not an oxidation state: in a salt it's usually smaller, and in an alloy it also counts how the atoms share the space.", "Our own script averages the atoms' charges, and gives any maximum of the density on a bond between two like atoms of a non-metal or metalloid to those atoms.", "Electrons between the atoms, as in an electride, count as an atom's unless the density has a maximum there.", "The remaining notes are on the crystal's structure and ground state.", "r²SCAN can give a metal moments that are too large, or that the real one lacks, and can choose the wrong order."], "values": {"mean_charges_e": {"Fe": -0.71, "Al": 1.43, "Si": -0.71}, "mean_basin_volumes_Å3": {"Fe": 14.2, "Al": 8.5, "Si": 15.3}}, "structure": {"cell": {"a": 4.834, "c": 7.405}, "sites": [["Fe", "6h", 0.1704, 0.3408, 0.25], ["Al", "4f", "1/3", "2/3", 0.5635], ["Si", "2a", 0, 0, 0]], "relaxed_in": "r²SCAN", "starting_structure": "a calculated one from the Alexandria database"}, "ground_state": {"method": "r²SCAN", "program": "our DFT code", "energy_above_hull_meV_per_atom": 0, "magnetic_order": "antiferromagnetic"}, "run_times": {"this_property": ["Our DFT code, r²SCAN single point with Bader charges (12 atoms, 700 k-points, spin-polarised): 33 s on 16 vCPUs (AMD EPYC)."]}}